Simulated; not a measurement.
{"formula": "Y2Pd3AlGe4", "space_group": "P-4m2", "property": "relaxed structure and formation energy", "method": {"name": "r²SCAN", "program": "dft", "known_error": "On alloys and other crystals with few anions or none in our tests, it missed measured formation enthalpies by 0.05 eV per atom and volumes by 1.5% on average. Its competing phases and elements may have used any of our builds. Put on one zero, their energies agreed within 0.13 meV per atom in nine of ten, but about one magnetic run in fifty ended in another state."}, "notes": ["A learned potential took the relaxation's first steps, and DFT finished it. No distortion of lower symmetry was looked for, except any that an order of spins or orbitals brings, so the crystal may be unstable against one.", "The hull is built from a list of measured and predicted phases of these elements, in the same method. Most of those were relaxed by a learned potential and then loosely by DFT, which in a few left the potential's cell as it was.", "In our tests the cohesive energies of 22 transition metals missed by 0.4 eV per atom on average, and a compound carries its elements' errors in proportion.", "The states at the Fermi level are averaged over about 0.1 eV.", "A label such as Pd1 counts that element's sites, in the structure's order.", "The formation energy is relative to hcp Y (ferromagnetic in r²SCAN, unlike the real metal; the moments lower that metal by about 40 meV per Y atom), fcc Pd (ferromagnetic in r²SCAN, unlike the real metal; the moments lower that metal by about 10 meV per Pd atom), fcc Al and diamond Ge.", "Our list of phases has no other structure of this formula, so none was compared."], "values": {"formation_energy_eV_per_atom": -0.776, "energy_above_hull_meV_per_atom": 52, "cohesive_energy_eV_per_atom": 4.74, "band_gap_eV": 0.0, "states_at_fermi_level_per_eV_per_atom": 0.21, "unenhanced_sommerfeld_coefficient_mJ_per_K2_per_mol_of_atoms": 0.5, "density_g_per_cm3": 7.42, "volume_Å3_per_atom": 18.23, "magnetic_order": "none", "dimensions_of_bonding": 3, "is_polar": false, "nearest_neighbours_Å": {"Pd–Ge": 2.43, "Al–Ge": 2.58, "Y–Ge": 3.07}, "neighbours": {"Y": "8 Ge (4 at 3.07 and 4 at 3.50 Å), 6 Pd (4 at 3.12 and 2 at 3.43 Å) and 2 Al at 3.43 Å", "Pd1": "4 Ge at 2.58 Å, 4 Al at 2.84 Å and 4 Y at 3.43 Å", "Pd2": "5 Ge (1 at 2.43 and 4 at 2.56 Å) and 4 Y at 3.12 Å", "Al": "4 Ge at 2.58 Å, 4 Pd at 2.84 Å and 4 Y at 3.43 Å", "Ge1 and Ge2": "4 Pd at 2.56 Å, 4 Ge at 2.84 Å and 4 Y at 3.50 Å", "Ge3": "3 Pd (1 at 2.43 and 2 at 2.58 Å), 2 Al at 2.58 Å and 4 Y at 3.07 Å"}, "lowest_mixture_of_other_formulas": [{"formula": "Y2PdGe6", "space_group": "Cmce", "share_of_atoms": 0.3, "formation_energy_eV_per_atom": -0.611, "structure_is_by_analogy": true}, {"formula": "Y5Pd4Ge6", "space_group": "Immm", "share_of_atoms": 0.25, "formation_energy_eV_per_atom": -1.002, "structure_is_by_analogy": true}, {"formula": "YPd2Ge2", "space_group": "I4/mmm", "share_of_atoms": 0.25, "formation_energy_eV_per_atom": -0.837, "structure_is_by_analogy": true}, {"formula": "PdAl", "space_group": "P2_13", "share_of_atoms": 0.2, "formation_energy_eV_per_atom": -0.926, "structure_is_from": "the Materials Project"}], "energy_above_that_mixture_meV_per_atom": 52}, "structure": {"cell": {"a": 4.019, "c": 11.29}, "sites": [["Y", "2g", 0, 0.5, 0.2459], ["Pd", "1a", 0, 0, 0], ["Pd", "2g", 0, 0.5, 0.6407], ["Al", "1b", 0.5, 0.5, 0], ["Ge", "1c", 0.5, 0.5, 0.5], ["Ge", "1d", 0, 0, 0.5], ["Ge", "2g", 0, 0.5, 0.8563]], "relaxed_in": "r²SCAN", "before_relaxation": {"source": "a calculated one from the Alexandria database", "space_group": "P-4m2", "cell": {"a": 4.038, "c": 11.413}, "sites": [["Y", "2g", 0, 0.5, 0.2442], ["Pd", "1a", 0, 0, 0], ["Pd", "2g", 0, 0.5, 0.6419], ["Al", "1b", 0.5, 0.5, 0], ["Ge", "1c", 0.5, 0.5, 0.5], ["Ge", "1d", 0, 0, 0.5], ["Ge", "2g", 0, 0.5, 0.8566]]}}, "notes_on_the_results": {"notes": ["No lower state came from starting with parallel spins."]}, "run_times": {"relaxation_and_ground_state": ["The learned potential PET-MAD, first guess at the structure, which DFT may not use (10 atoms): 20 s on 4 vCPUs (AMD EPYC).", "r²SCAN single point, 5 runs (10 atoms): from 7 s (196 k-points, light settings) to 19 s (196 k-points, spin-polarised, light settings) on 4 vCPUs (AMD EPYC), summing to 73 s.", "r²SCAN relaxation (10 atoms, 196 k-points, 6 steps): 29 s on 4 vCPUs (AMD EPYC).", "r²SCAN single point with band energies (10 atoms, 256 k-points, bands at 115 k-points): 9 s on 16 vCPUs (AMD EPYC).", "Together these used 11 vCPU-minutes."]}}